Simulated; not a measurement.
{"series": "Guests as interstitials at the Σ3 (112)[1-10] symmetric tilt boundary of NiAl (CsCl type)", "what_changes": "the guest", "about": "These values are gathered from the members' own records, and the series may have further members that aren't given here. A pair of members is compared in the methods that have both. The methods disagree on it if two put it in opposite orders, each by more than any stated margin, and it's otherwise too close to tell if one is within that margin. Signs are counted likewise. A percentage is null where the mean size is within the margin. Agreement between methods doesn't show that they're right.", "quantities": [{"quantity": "segregation energy, in eV: the guest's lowest form at the boundary less its lowest in the bulk, so negative where it's bound", "methods_and_checks": ["r²SCAN relaxations, from a learned potential's search, with the other methods as single points on those structures, scaled to their own lattices. They're at 0 K, with one guest in a small periodic cell. A guest is kept to its named sort of site, in the bulk too, though it may prefer another. In our tests on 6 cases in conducting compounds, twice the area moved the lowest segregation energy by 0.03 eV on average (3% of the mean size, and at most 0.05 eV), and the change in the work of separation by 0.02 eV on average (2% of the mean size, and at most 0.03 eV). Harder searches on other potentials found a form over 0.05 eV lower, in the bulk or at the boundary, in 1 of 20 random cases, and on the faces in 1 of 20. The wider cells were of NiAl, RuAl and TiN, the searches were in those, ZrN and TaN, and neither had a silicide or an antisite. An added guest in a conducting compound has many forms. Too few measurements could be compared to pass or fail our segregation energies in conducting compounds. Against the only one, a loosely measured free energy in NiAl, r²SCAN bound the guest too strongly, by 438% of the measured size."], "members": [{"member": "H as an interstitial", "r²SCAN": -0.36, "PBEsol": -0.33, "RPBE": -0.33}, {"member": "B as an interstitial", "r²SCAN": -1.83, "PBEsol": -1.82, "RPBE": -1.6}, {"member": "C as an interstitial", "r²SCAN": -1.19, "PBEsol": -1.16, "RPBE": -1.0}, {"member": "N as an interstitial", "r²SCAN": -0.69, "PBEsol": -0.65, "RPBE": -0.62}, {"member": "O as an interstitial", "r²SCAN": -1.07, "PBEsol": -0.95, "RPBE": -0.97}, {"member": "F as an interstitial", "r²SCAN": -0.85, "PBEsol": -0.8, "RPBE": -0.81}], "agreement": {"margin": 0.05, "all methods": {"on_each_member's_sign": {"agree": 6, "disagree": 0}, "on_each_pair's_order": {"agree": 14, "disagree": 0, "too_close_to_tell": 1}}, "PBEsol against r²SCAN": {"on_each_member's_sign": {"agree": 6, "disagree": 0}, "on_each_pair's_order": {"agree": 15, "disagree": 0}, "mean_difference": 0.0467, "mean_absolute_difference_as_percent_of_the_mean_size": 4.7, "mean_absolute_difference_in_changes_between_members_as_percent_of_their_mean_size": 6.8}, "RPBE against r²SCAN": {"on_each_member's_sign": {"agree": 6, "disagree": 0}, "on_each_pair's_order": {"agree": 14, "disagree": 0, "too_close_to_tell": 1}, "mean_difference": 0.11, "mean_absolute_difference_as_percent_of_the_mean_size": 11.0, "mean_absolute_difference_in_changes_between_members_as_percent_of_their_mean_size": 16.3}}}, {"quantity": "change in the ideal work of separation, in eV for each guest, when the boundary is parted into two free faces, with the guest in its lowest form on or just under either face", "methods_and_checks": ["r²SCAN relaxations, from a learned potential's search, with the other methods as single points on those structures, scaled to their own lattices. They're at 0 K, with one guest in a small periodic cell. A guest is kept to its named sort of site, in the bulk too, though it may prefer another. In our tests on 6 cases in conducting compounds, twice the area moved the lowest segregation energy by 0.03 eV on average (3% of the mean size, and at most 0.05 eV), and the change in the work of separation by 0.02 eV on average (2% of the mean size, and at most 0.03 eV). Harder searches on other potentials found a form over 0.05 eV lower, in the bulk or at the boundary, in 1 of 20 random cases, and on the faces in 1 of 20. The wider cells were of NiAl, RuAl and TiN, the searches were in those, ZrN and TaN, and neither had a silicide or an antisite. An added guest in a conducting compound has many forms. Too few measurements could be compared to pass or fail our changes to cohesion in conducting compounds. r²SCAN had the right sign for 0 of 2 guests that mechanical tests find to strengthen NiAl's boundaries, or for 2 of 2 with the guest left where the cut finds it. No other compound was checked."], "members": [{"member": "H as an interstitial", "r²SCAN": -1.03, "PBEsol": -0.88, "RPBE": -0.93}, {"member": "B as an interstitial", "r²SCAN": -0.62, "PBEsol": -0.5, "RPBE": -0.38}, {"member": "C as an interstitial", "r²SCAN": -0.35, "PBEsol": -0.29, "RPBE": -0.26}, {"member": "N as an interstitial", "r²SCAN": -1.11, "PBEsol": -1.02, "RPBE": -1.12}, {"member": "O as an interstitial", "r²SCAN": -1.95, "PBEsol": -1.93, "RPBE": -1.84}, {"member": "F as an interstitial", "r²SCAN": -3.86, "PBEsol": -3.76, "RPBE": -3.69}], "agreement": {"margin": 0.05, "all methods": {"on_each_member's_sign": {"agree": 6, "disagree": 0}, "on_each_pair's_order": {"agree": 15, "disagree": 0}}, "PBEsol against r²SCAN": {"on_each_member's_sign": {"agree": 6, "disagree": 0}, "on_each_pair's_order": {"agree": 15, "disagree": 0}, "mean_difference": 0.09, "mean_absolute_difference_as_percent_of_the_mean_size": 6.1, "mean_absolute_difference_in_changes_between_members_as_percent_of_their_mean_size": 3.9}, "RPBE against r²SCAN": {"on_each_member's_sign": {"agree": 6, "disagree": 0}, "on_each_pair's_order": {"agree": 15, "disagree": 0}, "mean_difference": 0.117, "mean_absolute_difference_as_percent_of_the_mean_size": 8.1, "mean_absolute_difference_in_changes_between_members_as_percent_of_their_mean_size": 6.9}}}]}